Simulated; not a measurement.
{"what": "The passage of one V atom through monolayer 1H-MoSe₂ with one Mo vacancy.", "series": ["Metals through monolayer 1H-MoSe₂ with one Mo vacancy (the metal changes)", "V through openings in monolayer 1H-MoSe₂ (the opening changes)", "V through sheets with one metal vacancy (the sheet changes)"], "method": "Plane-wave PAW DFT in our DFT code, with a smooth cutoff about 450 eV, Gaussian smearing of 0.01 eV, a dipole correction and a search for lower electronic states at each minimum and top. Structures, and every value that names no other method, are from r²SCAN+rVV10 on Γ alone, at its own lattice constant. The values of HSE06+rVV10, rev-vdW-DF2, RPBE are single points at those structures, and not their own minima or saddles. HSE06's rVV10 has our DFT code's own fitted damping. RPBE has no dispersion. Each value under energies includes the change that r²SCAN+rVV10 gave on a Γ-centred 3×3 k-mesh. The periodic cell is neutral, with one guest, and the sheet free-standing, with no substrate, metal film or field. Energies are static, with no zero-point or thermal terms, and with collinear spin and no spin–orbit coupling.", "search": "The learned potential PET-MAD-S 1.6 proposed the structures: it dropped the atom on up to ten spots of each face (or of one, where they're alike) and put it at 16 random places in the sheet, all within 2.5 Å of the defect's middle. The minima and tops given here were then relaxed in r²SCAN+rVV10, with every atom free and the cell fixed, the tops by a climbing elastic band. The atom was also dropped into the widest channel in r²SCAN+rVV10 itself. The path is the lowest over all those hops, which may be joined through copies by symmetry. Hops that looked far lower than the highest weren't climbed. No path was tried on which the atom stays behind in place of one of the sheet's, so a lower route may exist.", "lab_check": "The barriers are unchecked, as we found no measured one for a metal's passage through a known opening. Against related measurements, mostly on supported sheets or bulk crystals, r²SCAN+rVV10 missed two of our marks. Taking a top under the free atom's energy plus 0.3 eV as passable, it gave 4 of 5 reported outcomes (3 of them inferred with DFT's help), but not the only one that was blocked, Au at bilayer silica. For K on graphene it gave a binding 46% (0.46 eV) stronger, and a height just over 7% lower, than those on graphite, against marks of 25% and 7%. It met our marks on 6 bond lengths in graphene's holes (1.2% off on average; 4 are EXAFS fits of N-doped carbon powders) and on adatoms' sites and magnetism (5 of 6 right, but not Co's site).", "known_errors": "The search can miss a lower path or minimum. A second one, with other random starts and twice the effort, moved 5 of 58 random cases' barriers by over 0.1 eV: one down by 0.4 eV (53%), and four up by 8 to 14%. Another learned potential led DFT to a barrier over 0.1 eV lower in 2 of 27 (by 4 to 5%), and to such a deeper minimum in 1 of 28 (by 7% of its binding). Cells about twice as large moved 10 barriers by 0.05 eV on average (1.5% of their mean, but 45% of the smallest), and their binding energies by up to 7%, though the cases that depend most on the k-mesh weren't among them. In 4 cases VASP, on the same structures, differed by up to 0.02 eV in the barrier (at most 8%) and up to 0.13 eV in the binding energy (29% of that one).", "definitions": "A minimum counts if the guest has pulled none of the sheet's atoms from its place and lies within 3.3 Å of the defect's axis, or else only where no other was found. A landing is the lowest such one that an atom dropped from that side relaxed into, which can lie within the sheet, or at which the proposed paths stopped at over 2.2 Å from the middle on that side, if the way from there has the same top. A barrier is the path's top over that landing, so it leaves out the energy to get away again afterwards. The binding energy is the free atom's and the empty sheet's, less that of the deepest minimum that counts, which needn't lie on the path. A height is over the sheet's middle plane, as that lies about the atom. The solid metal is bcc V.", "empty_sheet": {"cell": "Mo26Se54", "unstrained_lattice_constant_A": 3.304, "faces_are_alike": true, "widest_straight_channel_radius_to_the_nuclei_A": 1.9, "cell_moment_muB": {"r²SCAN+rVV10": 4.0, "HSE06+rVV10": 4.0, "rev-vdW-DF2": 4.0, "RPBE": 4.0}, "highest_filled_and_lowest_empty_level_from_the_upper_vacuum_eV": {"r²SCAN+rVV10": [-5.33, -4.96], "HSE06+rVV10": [-5.62, -4.79]}, "about": "This is the lowest form that was found from starts near the plain cut. One whose atoms have hopped to other sites could be lower.", "largest_move_as_the_opening_relaxed_A": 0.11}, "free_atom_moment_muB": {"r²SCAN+rVV10": 5.0, "HSE06+rVV10": 5.0, "rev-vdW-DF2": 5.0, "RPBE": 5.0}, "outcome": "A trap lies on the path, out of which the atom has to climb about 5.8 eV in r²SCAN+rVV10, more than the barrier from above. A negative barrier means that those single points put the top's structure under the landing's, so that they show no barrier at that structure. In r²SCAN+rVV10 the opening holds the atom 8.9 eV more tightly than the perfect sheet does, so getting away costs more than passing.", "energies": {"barrier_from_above_eV": {"r²SCAN+rVV10": 0.04, "HSE06+rVV10": -0.02, "rev-vdW-DF2": 0.0, "RPBE": 0.02}, "binding_energy_eV": {"r²SCAN+rVV10": 10.87, "HSE06+rVV10": 10.48, "rev-vdW-DF2": 11.22, "RPBE": 10.36}, "top_over_the_free_atom_eV": {"r²SCAN+rVV10": -5.11, "HSE06+rVV10": -4.95, "rev-vdW-DF2": -5.16, "RPBE": -4.48}, "top_over_the_deepest_minimum_eV": {"r²SCAN+rVV10": 5.76, "HSE06+rVV10": 5.53, "rev-vdW-DF2": 6.05, "RPBE": 5.88}, "deepest_minimum_over_the_solid_metal_eV": {"r²SCAN+rVV10": -5.96}, "top_over_the_solid_metal_eV": {"r²SCAN+rVV10": -0.2}, "deepest_minimum_over_an_adatom_on_the_perfect_sheet_eV": {"r²SCAN+rVV10": -8.9, "HSE06+rVV10": -8.88, "rev-vdW-DF2": -9.05, "RPBE": -8.8}, "top_over_an_adatom_on_the_perfect_sheet_eV": {"r²SCAN+rVV10": -3.13, "HSE06+rVV10": -3.35, "rev-vdW-DF2": -3.0, "RPBE": -2.92}}, "agreement": {"barrier_from_above": "The 4 functionals span 0.06 eV, and differ in sign.", "binding_energy": "The 4 functionals span 0.86 eV (8% of r²SCAN+rVV10's value), and agree on the sign.", "top_over_the_free_atom": "The 4 functionals span 0.68 eV (13% of r²SCAN+rVV10's value), and agree on the sign."}, "landing_from_above": {"height_A": 2.37, "nearest_neighbours_A": {"Se": [2.34, 2.35, 2.35]}, "guest_hirshfeld_moment_muB": 2.47, "guest_bader_charge_e": 1.18, "largest_move_of_a_sheet_atom_A": 0.54, "cell_moment_muB": {"r²SCAN+rVV10": 1.0, "HSE06+rVV10": 1.0, "rev-vdW-DF2": 1.0, "RPBE": 1.0}, "highest_filled_and_lowest_empty_level_from_the_upper_vacuum_eV": {"r²SCAN+rVV10": [-5.03, -4.69], "HSE06+rVV10": [-5.32, -4.54]}}, "deepest_minimum": {"height_A": -0.0, "nearest_neighbours_A": {"Se": [2.46, 2.46, 2.49, 2.49, 2.49, 2.49], "Mo": [3.26, 3.26]}, "guest_hirshfeld_moment_muB": 0.4, "guest_bader_charge_e": 1.33, "largest_move_of_a_sheet_atom_A": 0.09, "cell_moment_muB": {"r²SCAN+rVV10": 1.0, "HSE06+rVV10": 1.0, "rev-vdW-DF2": 1.0, "RPBE": 1.0}, "highest_filled_and_lowest_empty_level_from_the_upper_vacuum_eV": {"r²SCAN+rVV10": [-5.56, -5.34], "HSE06+rVV10": [-5.77, -5.16]}}, "top_of_the_path": {"height_A": 2.0, "nearest_neighbours_A": {"Se": [2.33, 2.34, 2.34]}, "guest_hirshfeld_moment_muB": 2.36, "guest_bader_charge_e": 1.21, "largest_move_of_a_sheet_atom_A": 0.63, "cell_moment_muB": {"r²SCAN+rVV10": 1.0, "HSE06+rVV10": 1.0, "rev-vdW-DF2": 1.0, "RPBE": 1.0}, "highest_filled_and_lowest_empty_level_from_the_upper_vacuum_eV": {"r²SCAN+rVV10": [-5.06, -4.71], "HSE06+rVV10": [-5.28, -4.48]}, "energy_of_bending_the_sheet_alone_eV": 0.89}, "path": {"about": "From above to below, in r²SCAN+rVV10, without the finer mesh. Energies count from the landing from above, and the images' include the smearing's entropy.", "steps": [{"minimum_eV": 0.0, "height_A": 2.37, "nearest_neighbours_A": {"Se": [2.34, 2.35, 2.35]}}, {"hop": "climbed", "top_eV": 0.04, "images_height_A": [2.37, 2.0, 1.33, 0.75, 0.26, 0.07, -0.0], "images_eV": [0.0, 0.04, -1.0, -2.96, -5.0, -5.6, -5.72], "images_cell_moment_muB": [1.0, 1.0, 1.0, 1.0, 1.0, 1.0, 1.0]}, {"minimum_eV": -5.72, "height_A": -0.0, "nearest_neighbours_A": {"Se": [2.46, 2.46, 2.49, 2.49, 2.49, 2.49], "Mo": [3.26, 3.26]}}, {"hop": "a copy of another by symmetry", "top_eV": 0.04, "images_height_A": [0.0, -0.07, -0.26, -0.75, -1.33, -2.0, -2.37], "images_eV": [-5.72, -5.6, -5.0, -2.96, -1.0, 0.04, 0.0], "images_cell_moment_muB": [1.0, 1.0, 1.0, 1.0, 1.0, 1.0, 1.0]}, {"minimum_eV": 0.0, "height_A": -2.37, "nearest_neighbours_A": {"Se": [2.34, 2.35, 2.35]}}], "crosses_this_far_from_the_axis_A": 0.0}, "structures": {"about": "Cartesian positions in Å, from r²SCAN+rVV10, of the guest and of 24 of the sheet's atoms about its way.", "cell": [[14.866, 8.583, 0.0], [-14.866, 8.583, 0.0], [0.0, 0.0, 17.0]], "empty": ["Mo 3.31 0.01 0.00", "Se -3.25 1.88 1.64", "Se -3.25 1.88 -1.64", "Se 1.57 -0.91 1.59", "Se 1.57 -0.91 -1.59", "Mo -1.61 2.92 0.00", "Se 0.03 1.91 1.59", "Se 0.03 1.91 -1.59", "Mo 1.69 2.92 0.00", "Se 3.31 1.91 1.66", "Se 3.31 1.91 -1.66", "Mo -1.68 -2.93 0.00", "Se 0.00 -3.82 1.66", "Se 0.00 -3.82 -1.66", "Mo 1.65 -2.88 0.00", "Se 3.30 -3.80 1.66", "Se 3.30 -3.80 -1.66", "Se -3.33 -3.84 1.67", "Se -3.33 -3.84 -1.67", "Se -4.98 -0.98 1.67", "Se -4.98 -0.98 -1.67", "Mo -3.33 -0.07 0.00", "Se -1.64 -0.98 1.59", "Se -1.64 -0.98 -1.59"], "landing_from_above": ["V 0.00 -0.04 2.53", "Mo 3.41 0.00 0.06", "Se -3.35 1.94 1.70", "Se -3.28 1.89 -1.61", "Se 1.98 -1.12 1.88", "Se 1.65 -0.92 -1.44", "Mo -1.69 2.89 0.07", "Se 0.00 2.21 1.90", "Se 0.00 1.78 -1.42", "Mo 1.68 2.90 0.06", "Se 3.35 1.93 1.69", "Se 3.28 1.89 -1.62", "Mo -1.74 -2.88 0.04", "Se 0.00 -3.80 1.65", "Se 0.00 -3.73 -1.63", "Mo 1.73 -2.88 0.02", "Se 3.38 -3.89 1.65", "Se 3.32 -3.82 -1.67", "Se -3.38 -3.89 1.66", "Se -3.32 -3.81 -1.67", "Se -5.09 -0.98 1.67", "Se -4.97 -0.95 -1.66", "Mo -3.41 0.00 0.07", "Se -1.99 -1.12 1.90", "Se -1.63 -0.91 -1.40"], "deepest_minimum": ["V 0.00 0.05 0.00", "Mo 3.32 0.02 0.00", "Se -3.31 1.91 1.67", "Se -3.31 1.91 -1.67", "Se 1.62 -0.93 1.62", "Se 1.62 -0.93 -1.62", "Mo -1.66 2.85 0.00", "Se 0.00 1.87 1.64", "Se 0.00 1.87 -1.64", "Mo 1.66 2.85 0.00", "Se 3.31 1.91 1.66", "Se 3.31 1.91 -1.67", "Mo -1.69 -2.88 0.00", "Se 0.00 -3.80 1.65", "Se 0.00 -3.80 -1.65", "Mo 1.69 -2.88 0.00", "Se 3.32 -3.82 1.67", "Se 3.32 -3.82 -1.67", "Se -3.32 -3.82 1.67", "Se -3.32 -3.82 -1.67", "Se -4.96 -0.95 1.66", "Se -4.96 -0.95 -1.66", "Mo -3.32 0.02 0.00", "Se -1.62 -0.93 1.62", "Se -1.62 -0.93 -1.62"], "top_of_the_path": ["V -0.05 -0.03 2.19", "Mo 3.41 -0.01 0.04", "Se -3.34 1.94 1.71", "Se -3.25 1.87 -1.59", "Se 2.00 -1.12 1.88", "Se 1.67 -0.94 -1.47", "Mo -1.67 2.92 0.07", "Se 0.02 2.28 1.91", "Se 0.01 1.85 -1.44", "Mo 1.68 2.94 0.05", "Se 3.35 1.93 1.67", "Se 3.27 1.89 -1.63", "Mo -1.74 -2.91 0.09", "Se 0.01 -3.84 1.68", "Se -0.01 -3.73 -1.60", "Mo 1.72 -2.90 0.04", "Se 3.39 -3.89 1.65", "Se 3.31 -3.81 -1.67", "Se -3.41 -3.93 1.68", "Se -3.31 -3.81 -1.65", "Se -5.11 -0.99 1.69", "Se -4.95 -0.95 -1.64", "Mo -3.40 -0.02 0.11", "Se -2.07 -1.19 1.99", "Se -1.58 -0.91 -1.30"]}, "run_times": ["relaxation with r²SCAN+rVV10 in our DFT code (3 atoms): 7 s on 8 vCPUs (AMD EPYC).", "starting structures, relaxed by the learned potential PET-MAD-S 1.6 (80 atoms): 45 s on 4 vCPUs (AMD EPYC).", "r²SCAN+rVV10 relaxations in our DFT code, with searches for lower electronic states, 25 runs (80 to 81 atoms): 198 to 3,187 s each on 16 vCPUs (AMD EPYC, Intel Xeon).", "a search for resting places and paths, by the learned potential PET-MAD-S 1.6 (81 atoms): 123 s on 8 vCPUs (Intel Xeon).", "r²SCAN+rVV10 climbing elastic band in our DFT code, with a search for lower electronic states at its top (81 atoms): 4,402 s on 16 vCPUs (Intel Xeon).", "single points in our DFT code, with searches for lower electronic states, by r²SCAN+rVV10, rev-vdW-DF2, RPBE, 5 runs (1 to 81 atoms): 73 to 2,551 s each on 16 vCPUs (AMD EPYC, Intel Xeon).", "HSE06+rVV10 single point in our DFT code, started from r²SCAN+rVV10's, with searches for lower electronic states, 3 runs (81 atoms): 41 to 105 s each on one H100.", "single points in our DFT code, with searches for lower electronic states, by r²SCAN+rVV10 (80 atoms): 813 s on 16 vCPUs (AMD EPYC).", "HSE06+rVV10 single point in our DFT code, started from r²SCAN+rVV10's, with searches for lower electronic states, 2 runs (1 to 80 atoms): 24 to 81 s each on one H200.", "r²SCAN+rVV10 relaxation of the solid metal in our DFT code (1 atoms): 11 s on 8 vCPUs (AMD EPYC)."]}